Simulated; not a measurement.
{"material": "AuPb3", "space_group": "I-42m (121)", "method": "Plane-wave PAW DFT in our DFT code, on a perfect, fully ordered crystal, which may really be disordered, or stable only at another pressure or temperature. The main method, r²SCAN, relaxed it at 0 K within its space group, and searched its primitive cell for a lower electronic or magnetic state. Its Fermi surface is in r²SCAN, PBEsol, LAK (the meta-GGA of Lebeda, Aschebrock and Kümmel), HSE06 and r²SCAN with spin–orbit coupling, all from that structure and any moments, with no further search. Spin–orbit coupling is left out unless it's named. The interpolated bands were cut into sheets at a row of energies, for a thermal mean at 295 K, and Chambers's formula was summed over the electrons' semiclassical orbits on them, without magnetic breakdown. Except in any section on phonons, the scattering isn't calculated. Every state is assumed to have either the same mean free path λ or the same relaxation time, whose size then cancels from the weak-field Hall coefficient. In r²SCAN, PBEsol, LAK, HSE06 and r²SCAN with spin–orbit coupling the sheets are the program's coarser ones, since the run with the usual ones failed. The Hall tensors for assumed scattering in r²SCAN, PBEsol, LAK, HSE06 and r²SCAN with spin–orbit coupling, at 295 K, and any bands' parts of them, come instead from further runs, in which our own code summed the weak-field limit of Chambers's formula over the sheets' triangles, with no orbits. Those sheets were cut at the usual accuracy. In HSE06 that sum took a denser row of energies, since its terms change sharply with energy.", "definitions": "The Hall tensor R is that of E = (R B) × J, and is negative for electrons. Its mean is a third of its trace. The Hall density is 1/|eR|, from that mean, and counts the carriers only for a single round pocket. ρλ is the resistivity times an equal path, and its mean is that of the mean conductivity. The Hall mobility is the size of the mean R over the mean resistivity, so in an anisotropic metal it mixes directions. It's left out where the anisotropy is extreme, or puts it above the mobility for every choice of axes. The ballistic conductance is per area of the named plane. x lies along a, y in the plane of a and b, and z at right angles to both.", "tests": "Our tests, as shares of a Hall tensor's largest component (or of 0.5e-10 m³/C, if that is more), for assumed scattering: in the main method, finer meshes and sheets moved about 4,000 metals' tensors at 0 K by a median 0.3%, about one in 100 by over 10%, and the worst by 56%. Our own sum over the triangles stands in for the orbits where the usual sheets failed, where ρλ differs over tenfold between directions, or where the tensors at 0 and 295 K lie very far apart. In PBEsol, VASP with BoltzTraP2 repeated 131 cells of up to 8 atoms within a median 2.5% for equal paths and 5% for equal times, though a tenth were over about 20% off, and the worst 73%. The finer settings moved the mean transverse magnetoresistance at 100 T nm by a median 0.3% of itself and up to 20%, where it's over 0.001%. HSE06's k-mesh is twice as coarse as the others', and neither it nor the phonons' meshes were tested.", "lab_check": "Our Hall coefficients missed their lab check, which was fixed beforehand for equal paths. In 15 nonmagnetic compounds at room temperature, two of them silicides and none an aluminide, the main method's differed from the measured ones by a median 59%, with one sign wrong, and 5 of 14 elements' signs were wrong too. For equal times the compounds' differed by 57%, with no sign wrong. With the phonons' own scattering they differed by 39%, with no sign wrong, in the 14 that gave a value. Most of the measurements are of films or were read off figures, and three doubtful ones were left out. Other studies of three of our worst misses, which we looked for only afterwards, differ from those used by up to tenfold and lie nearer to ours, so these figures may overstate our errors up to twofold.", "series": ["The Au–Pb system: Hall coefficients"], "doubts": ["Some of these results are doubtful; see the notes after them."], "with_the_phonons'_scattering": "Its phonons weren't calculated, so its stability is unchecked too.", "Hall_coefficient_at_295_K_for_assumed_scattering_1e-10_m3_C": {"r²SCAN": {"equal_mean_free_paths": {"field along a": 1.23, "field along c": 0.16, "mean": 0.872}, "equal_relaxation_times": {"field along a": 2.65, "field along c": 2.91, "mean": 2.74}}, "PBEsol": {"equal_mean_free_paths": {"field along a": 1.12, "field along c": -0.005, "mean": 0.748}, "equal_relaxation_times": {"field along a": 2.63, "field along c": 2.41, "mean": 2.56}}, "LAK": {"equal_mean_free_paths": {"field along a": 1.05, "field along c": -0.39, "mean": 0.567}, "equal_relaxation_times": {"field along a": 2.68, "field along c": 4.26, "mean": 3.21}}, "HSE06": {"equal_mean_free_paths": {"field along a": 0.591, "field along c": -0.343, "mean": 0.28}, "equal_relaxation_times": {"field along a": 2.32, "field along c": 2.16, "mean": 2.27}}, "r²SCAN with spin–orbit coupling": {"equal_mean_free_paths": {"field along a": -3.29, "field along c": -1.35, "mean": -2.65}, "equal_relaxation_times": {"field along a": -1.99, "field along c": -2.85, "mean": -2.28}}}, "its_mean_for_equal_paths": {"sign": "The methods disagree on its sign.", "range_across_methods_1e-10_m3_C": 3.52, "as_percent_of_their_mean_size": 340.0}, "from_that_mean": {"r²SCAN": {"sign": "as of holes", "Hall_density_1e22_per_cm3": 7.16, "Hall_density_per_atom": 1.97, "Hall_mobility_for_each_nm_of_path_cm2_V_s": 0.422}, "PBEsol": {"sign": "as of holes", "Hall_density_1e22_per_cm3": 8.35, "Hall_density_per_atom": 2.29, "Hall_mobility_for_each_nm_of_path_cm2_V_s": 0.367}, "LAK": {"sign": "as of holes", "Hall_density_1e22_per_cm3": 11.0, "Hall_density_per_atom": 3.02, "Hall_mobility_for_each_nm_of_path_cm2_V_s": 0.271}, "HSE06": {"sign": "as of holes", "Hall_density_1e22_per_cm3": 22.3, "Hall_density_per_atom": 6.14, "Hall_mobility_for_each_nm_of_path_cm2_V_s": 0.137}, "r²SCAN with spin–orbit coupling": {"sign": "as of electrons", "Hall_density_1e22_per_cm3": 2.36, "Hall_density_per_atom": 0.649, "Hall_mobility_for_each_nm_of_path_cm2_V_s": 0.971}}, "by_band_in_r²SCAN_for_equal_paths": {"about": "The bands near the Fermi level, upwards in energy, but for those with next to no part. Two that a screw axis sticks together on a face of the zone count as one.", "bands": [{"percent_of_the_conductivity": 3.9, "part_of_the_mean_Hall_coefficient_1e-10_m3_C": 1.39}, {"percent_of_the_conductivity": 17.7, "part_of_the_mean_Hall_coefficient_1e-10_m3_C": 3.47}, {"percent_of_the_conductivity": 27.6, "part_of_the_mean_Hall_coefficient_1e-10_m3_C": 0.932}, {"percent_of_the_conductivity": 28.9, "part_of_the_mean_Hall_coefficient_1e-10_m3_C": -1.58}, {"percent_of_the_conductivity": 16.7, "part_of_the_mean_Hall_coefficient_1e-10_m3_C": -1.9}, {"percent_of_the_conductivity": 4.5, "part_of_the_mean_Hall_coefficient_1e-10_m3_C": -1.1}, {"percent_of_the_conductivity": 0.7, "part_of_the_mean_Hall_coefficient_1e-10_m3_C": -0.324}]}, "magnetoresistance": {"about": "The rise of the resistivity in a field, in % and to no finer than 0.001, for equal paths. It depends only on the field times the path. A mean is over fields and currents along x, y and z. These values have no lab check.", "transverse_mean": {"r²SCAN": {"100 T nm": 6.0, "1000 T nm": 110.0}, "PBEsol": {"100 T nm": 6.1, "1000 T nm": 110.0}, "LAK": {"100 T nm": 5.7, "1000 T nm": 110.0}, "HSE06": {"100 T nm": 6.3, "1000 T nm": 110.0}, "r²SCAN with spin–orbit coupling": {"100 T nm": 5.6, "1000 T nm": 100.0}}, "longitudinal_mean": {"r²SCAN": {"100 T nm": 3.3, "1000 T nm": 41.0}, "PBEsol": {"100 T nm": 3.4, "1000 T nm": 40.0}, "LAK": {"100 T nm": 3.2, "1000 T nm": 41.0}, "HSE06": {"100 T nm": 3.5, "1000 T nm": 42.0}, "r²SCAN with spin–orbit coupling": {"100 T nm": 3.2, "1000 T nm": 39.0}}, "in_r²SCAN_at_100_T_nm": {"field along x": {"current along x": 4.2, "current along y": 7.3, "current along z": 4.5}, "field along y": {"current along x": 7.3, "current along y": 4.2, "current along z": 4.5}, "field along z": {"current along x": 6.1, "current along y": 6.1, "current along z": 1.5}}}, "Fermi_surface": {"r²SCAN": {"rho_lambda_1e-16_ohm_m2": {"along a": 25.5, "along c": 14.9, "mean": 20.6}, "mean_speed_1e5_m_s": 6.37, "ballistic_conductance_1e15_S_m2": {"(001)": 0.438, "(100)": 0.315, "(110)": 0.312, "(101)": 0.423, "(111)": 0.409}}, "PBEsol": {"rho_lambda_1e-16_ohm_m2": {"along a": 25.2, "along c": 14.8, "mean": 20.4}, "mean_speed_1e5_m_s": 6.1, "ballistic_conductance_1e15_S_m2": {"(001)": 0.443, "(100)": 0.319, "(110)": 0.316, "(101)": 0.427, "(111)": 0.413}}, "LAK": {"rho_lambda_1e-16_ohm_m2": {"along a": 25.9, "along c": 15.1, "mean": 20.9}, "mean_speed_1e5_m_s": 6.33, "ballistic_conductance_1e15_S_m2": {"(001)": 0.432, "(100)": 0.311, "(110)": 0.308, "(101)": 0.417, "(111)": 0.404}}, "HSE06": {"rho_lambda_1e-16_ohm_m2": {"along a": 25.1, "along c": 14.7, "mean": 20.3}, "mean_speed_1e5_m_s": 6.97, "ballistic_conductance_1e15_S_m2": {"(001)": 0.444, "(100)": 0.32, "(110)": 0.318, "(101)": 0.429, "(111)": 0.414}}, "r²SCAN with spin–orbit coupling": {"rho_lambda_1e-16_ohm_m2": {"along a": 34.8, "along c": 19.0, "mean": 27.2}, "mean_speed_1e5_m_s": 5.12, "ballistic_conductance_1e15_S_m2": {"(001)": 0.341, "(100)": 0.236, "(110)": 0.23, "(101)": 0.327, "(111)": 0.314}}}, "at_0_K": {"Hall_coefficient_1e-10_m3_C": {"r²SCAN": {"equal_mean_free_paths": {"field along a": 0.557, "field along c": -1.36, "mean": -0.081}, "equal_relaxation_times": {"field along a": 2.63, "field along c": 2.58, "mean": 2.61}}}, "largest_change_of_a_component_with_finer_meshes_and_sheets_in_r²SCAN": {"equal_mean_free_paths": {"1e-10_m3_C": 0.02, "percent_of_the_largest_component": 1.4}, "equal_relaxation_times": {"1e-10_m3_C": 0.003, "percent_of_the_largest_component": 0.1}}}, "copper_calculated_likewise": {"Hall_coefficient_at_295_K_1e-10_m3_C": {"with_the_phonons'_scattering": {"r²SCAN": -0.399, "PBEsol": -0.389, "RPBE": -0.477}, "equal_mean_free_paths": {"r²SCAN": -0.357, "PBEsol": -0.358, "LAK": -0.35, "HSE06": -0.375}, "equal_relaxation_times": {"r²SCAN": -0.452, "PBEsol": -0.453, "LAK": -0.444, "HSE06": -0.472}}, "transverse_magnetoresistance_at_100_T_nm_percent": {"r²SCAN": 0.027, "PBEsol": 0.027, "LAK": 0.027, "HSE06": 0.028}}, "structure_in_r²SCAN": {"conventional_cell": {"lengths_A": [12.1219, 12.1219, 5.9874], "angles_deg": [90.0, 90.0, 90.0]}, "primitive_vectors_A": [[-6.061, 6.061, 2.9937], [6.061, -6.061, 2.9937], [6.061, 6.061, -2.9937]], "fractional_sites": [["Au", 0.0, 0.2945, 0.2945], ["Au", 0.0, 0.7055, 0.7055], ["Au", 0.7055, 0.0, 0.7055], ["Au", 0.2945, 0.0, 0.2945], ["Pb", 0.5, 0.8604, 0.3604], ["Pb", 0.5, 0.1396, 0.6396], ["Pb", 0.1396, 0.5, 0.6396], ["Pb", 0.8604, 0.5, 0.3604], ["Pb", 0.3508, 0.3508, 0.1923], ["Pb", 0.1585, 0.1585, 0.8077], ["Pb", 0.6492, 0.8415, 0.0], ["Pb", 0.8415, 0.6492, 0.0], ["Pb", 0.9726, 0.9726, 0.4016], ["Pb", 0.571, 0.571, 0.5984], ["Pb", 0.0274, 0.429, 0.0], ["Pb", 0.429, 0.0274, 0.0]]}, "notes_on_the_results": {"doubts": ["In HSE06 the program warned of a possible lower state, with a gap or unpaired spins, though true metals can get that warning too. None was searched for.", "In r²SCAN its bands' parts of the mean Hall coefficient for equal paths nearly cancel, so unequal scattering could change even its sign.", "In r²SCAN, PBEsol and LAK the Hall tensor's terms change sharply with energy, which our row of energies may not resolve, so at 295 K it may be 10% off or more."]}, "run_times": ["relaxation of the crystal in our DFT code, with no result as it ran out of memory: 2,190 s on 32 vCPUs (AMD EPYC 9755).", "r²SCAN relaxation of the crystal, with a search for lower electronic states, in our DFT code (16 atoms): 122 s on one H100.", "r²SCAN Fermi sheets at 295 K, with their orbits in a magnetic field, in our DFT code, in which at least one calculation stopped for want of memory: 222 s on 16 vCPUs (AMD EPYC).", "r²SCAN Fermi sheets at 295 K, with their orbits in a magnetic field, in our DFT code (16 atoms): 107 s on 16 vCPUs (AMD EPYC).", "r²SCAN Fermi sheets at 0 K, with their orbits in a magnetic field, in our DFT code, 2 runs (16 atoms): 200 to 379 s each on 16 vCPUs (Intel Xeon).", "PBEsol Fermi sheets at 295 K, with their orbits in a magnetic field, in our DFT code, in which at least one calculation stopped for want of memory: 343 s on 16 vCPUs (Intel Xeon).", "PBEsol Fermi sheets at 295 K, with their orbits in a magnetic field, in our DFT code (16 atoms): 77 s on 16 vCPUs (AMD EPYC).", "LAK Fermi sheets at 295 K, with their orbits in a magnetic field, in our DFT code, in which at least one calculation stopped for want of memory: 250 s on 16 vCPUs (Intel Xeon).", "LAK Fermi sheets at 295 K, with their orbits in a magnetic field, in our DFT code (16 atoms): 191 s on 16 vCPUs (Intel Xeon).", "HSE06 Fermi sheets at 295 K, with their orbits in a magnetic field, in our DFT code, in which at least one calculation stopped for want of memory: 894 s on 16 vCPUs (AMD EPYC 9755).", "HSE06 Fermi sheets at 295 K, with their orbits in a magnetic field, in our DFT code (16 atoms): 375 s on 16 vCPUs (Intel Xeon).", "r²SCAN with spin–orbit coupling Fermi sheets at 295 K, with their orbits in a magnetic field, in our DFT code, in which at least one calculation stopped for want of memory: 621 s on 16 vCPUs (AMD EPYC).", "r²SCAN with spin–orbit coupling Fermi sheets at 295 K, with their orbits in a magnetic field, in our DFT code (16 atoms): 977 s on 16 vCPUs (Intel Xeon).", "r²SCAN Fermi sheets at 295 K, for the sum over their triangles, in our DFT code (16 atoms): 873 s on 16 vCPUs (Intel Xeon).", "PBEsol Fermi sheets at 295 K, for the sum over their triangles, in our DFT code (16 atoms): 1,343 s on 16 vCPUs (Intel Xeon).", "LAK Fermi sheets at 295 K, for the sum over their triangles, in our DFT code (16 atoms): 1,599 s on 16 vCPUs (Intel Xeon).", "HSE06 Fermi sheets at 295 K, for the sum over their triangles, in our DFT code, 2 runs (16 atoms): 2,228 to 9,360 s each on 16 vCPUs (AMD EPYC, Intel Xeon).", "r²SCAN with spin–orbit coupling Fermi sheets at 295 K, for the sum over their triangles, in our DFT code, in which at least one calculation stopped for want of memory: 167 s on 16 vCPUs (AMD EPYC).", "r²SCAN with spin–orbit coupling Fermi sheets at 295 K, for the sum over their triangles, in our DFT code (16 atoms): 2,158 s on 32 vCPUs (AMD EPYC)."]}